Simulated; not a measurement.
{"guest": "Sb", "face": "θ-CuAl₂(001)", "about": "Sb in place of Cu, from the face inwards. That bears on whether it gathers at the face of a growing film of CuAl2, or is buried in it. The face was cut from the crystal with a = 6.04, c = 4.87 Å, with Al outermost.", "method": "Plane-wave PAW DFT in VASP 6.6.1, with its usual datasets at 450 eV. rev-vdW-DF2 made the structures, from the proposals of the learned potential PET-MAD. RPBE, BEEF-vdW and r²SCAN+rVV10 are single points on those, with all lengths scaled to each one's own lattice. The face is an ideal one, in a small cell with no other defect, and energies are electronic unless they say otherwise. The slab is Al48Cu20, 11.9 Å thick with its lowest 24 atoms held, in a cell of 0.73 nm² by 25.7 Å. Its k-mesh is 3×3 for structures and 4×4 shifted for energies, which are extrapolated from a Gaussian smearing of 0.2 eV, and have a dipole correction. The slab's runs have no spin, and each state was tested for a magnet from one start in rev-vdW-DF2. Against rev-vdW-DF2's, lengths are +1.1% in RPBE, +0.4% in BEEF-vdW, -1.1% in r²SCAN+rVV10. The guest is counted from SbH3 less 3/2 H2, in the gas, and the atom that it replaces from solid Cu, which needn't be in equilibrium with this compound.", "search": "One Cu atom was replaced in each of 2 of its planes. At each site, PET-MAD relaxed 32 starts up to 1.5 Å off the site, and DFT the lowest one or two that stayed within 2.4 Å of it and left the other atoms on theirs. Any structure in which whole planes of the film had slid was set aside, even if lower, since these values are for the unfaulted film. The guest may be lower between the atoms, on top of the face, or where a neighbour has filled the site, none of which is sought here, and nor is any barrier.", "known_errors": ["Our check against measurements, mostly quoted ones, had only lone atoms in pure metals, with no halogen and only two on a lattice site. It added the interstitials' zero-point energies. For the deepest H's energy against the enthalpy of solution in the bulk, in 14 cases (H), rev-vdW-DF2 was off by a mean 0.11 eV (24% of their mean size), and by 21% in the changes between them, which met our mark. The first figure is 42% in RPBE, 52% in BEEF-vdW and 23% in r²SCAN+rVV10. For the face's state against the deepest, beside the enthalpy of segregation, in 15 cases (C, S, Si and H), rev-vdW-DF2 was off by a mean 0.29 eV (23% of their mean size), and by 56% in the changes between them, which missed our mark. The first figure is 25% in RPBE, 25% in BEEF-vdW and 30% in r²SCAN+rVV10. Those on a lattice site were off by 0.70 eV (50%) and 0.75 eV (79%), against measurements that we had marked beforehand as weak.", "In random samples, the differences between a case's states and tops moved by a mean 0.01 eV (1% of their mean size) and at most 0.10 eV, in 174 cases, with two more k-points each way in rev-vdW-DF2. Lone atoms' formation energies then moved by a mean 0.01 eV (1% of their mean size) and at most 0.14 eV, in 171 cases. The Bader charges' grid wasn't tested.", "Our DFT code, a second code with its own datasets, differed on the energies between states and tops by a mean 0.02 eV (1% of their mean size) and at most 0.14 eV, in 122 cases, and in r²SCAN+rVV10 by a mean 0.02 eV (1% of their mean size) and at most 0.15 eV, in 122 cases. It didn't repeat the formation energies.", "On lattice sites, a larger slab moved those differences in rev-vdW-DF2 by a mean 0.11 eV (13% of their mean size) and at most 0.53 eV, in 18 cases, and the formation energies by a mean 0.09 eV (5% of their mean size) and at most 0.59 eV, in 20 cases.", "Between the atoms, a larger slab moved those differences in rev-vdW-DF2 by a mean 0.08 eV (4% of their mean size) and at most 0.37 eV, in 9 cases, and the formation energies by a mean 0.05 eV (4% of their mean size) and at most 0.20 eV, in 9 cases.", "With three times the starts, on the same potential, 1 of 119 states and 1 of 15 tops were new or over 0.05 eV lower."], "sites": [{"site_under_the_outermost_atoms_Å": 1.0, "outcome": "No minimum was found with the guest on that site. DFT's starts ended 2 with the guest over 2.4 Å from the site."}, {"site_under_the_outermost_atoms_Å": 3.5, "the_guest_lies": "in the site", "formation_energy_eV": {"rev-vdW-DF2": 0.73, "RPBE": 1.18, "BEEF-vdW": 0.91, "r²SCAN+rVV10": 1.33, "range": "0.60 eV, 58% of their mean size", "signs": "agree"}, "in_rev-vdW-DF2": {"move_off_the_site_Å": 0.43, "height_over_the_clean_face's_outermost_atoms_Å": -3.04, "nearest_neighbours_Å": {"Al": [2.76, 2.76, 2.77, 2.78, 2.95, 2.95, 2.97, 2.97], "Cu": [2.76, 2.82]}, "bader_charge_e": -1.32, "largest_move_of_a_film_atom_Å": 0.77, "it_and_its_neighbours_Å": "Sb 0.00 0.00 -3.04; Al 0.88 -2.41 -2.02; Cu 0.01 -0.01 -5.79; Al 2.39 0.90 -1.97; Al -2.40 -0.83 -1.92; Al -0.86 2.37 -1.86; Cu -0.05 0.11 -0.22; Al 0.85 2.23 -4.77; Al -2.23 0.84 -4.77; Al -0.84 -2.26 -4.77; Al 2.25 -0.86 -4.78"}}], "run_times": ["rev-vdW-DF2 single points on a crystal at several volumes in VASP, 2 runs (1 to 6 atoms): 406 to 532 s each on 16 vCPUs (AMD EPYC).", "RPBE single points on a crystal at several volumes in VASP, 2 runs (1 to 6 atoms): 24 to 125 s each on 16 vCPUs (AMD EPYC).", "BEEF-vdW single points on a crystal at several volumes in VASP, 2 runs (1 to 6 atoms): 333 to 625 s each on 16 vCPUs (AMD EPYC).", "r²SCAN+rVV10 single points on a crystal at several volumes in VASP, 2 runs (1 to 6 atoms): 81 to 693 s each on 16 vCPUs (AMD EPYC).", "a search with the learned potential PET-MAD, 3 runs (68 atoms): 65 to 106 s each on 16 vCPUs (AMD EPYC).", "rev-vdW-DF2 relaxation of a slab in VASP, with the learned potential PET-MAD choosing the steps, 6 runs (68 atoms): 532 to 1,577 s each on 16 vCPUs (AMD EPYC, Intel Xeon).", "rev-vdW-DF2 single point on a slab in VASP, with Bader's charges by critic2, 2 runs (68 atoms): 357 to 421 s each on 16 vCPUs (AMD EPYC).", "RPBE, BEEF-vdW and r²SCAN+rVV10 single points on a slab in VASP, 2 runs (68 atoms): 2,134 to 2,288 s each on 16 vCPUs (AMD EPYC).", "rev-vdW-DF2 test for spin in VASP, 2 runs (68 atoms): 2,000 to 4,236 s each on 16 vCPUs (AMD EPYC).", "rev-vdW-DF2 relaxation of a molecule, and its single points in four functionals, in VASP, 2 runs (2 to 4 atoms): 132 to 213 s each on 16 vCPUs (AMD EPYC)."]}